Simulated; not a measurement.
{"formula": "Ga2SbAs", "space_group": "I-42d", "property": "point defect", "of": {"defect": "Sb on Ga's site"}, "method": {"name": "r²SCAN+rVV10 supercell at one k-point, searched from several starting structures in PBEsol, corrected for its size, and set against HSE06's band edges", "program": "VASP 6.6.1, with our DFT code for the band edges and the permittivity, and pydefect 0.10.1 for the correction", "known_error": "This sort of defect wasn't checked systematically, but donors' levels deeper than 0.1 eV were 0.4 eV from measured ones on average, and anion vacancies' 0.6 eV; formation energies were 0.5 eV off for Schottky and Frenkel pairs, nearly all in halides, and a like calculation of neutral oxygen vacancies was 0.8 eV off."}, "notes": ["Charges from +2 to −4 were calculated, in a supercell of 48 atoms whose images lie 11.0 Å apart. There, at one mean-value k-point, away from Γ, VASP relaxed 22 defect structures with PBEsol, and then, with r²SCAN+rVV10, the best at each charge that the defect held. A relaxation stops, often at its first step in the second functional, once it is predicted to gain under 4 meV more in the first or 8 meV in the second, and that gain is counted. One that runs out of steps may have up to 50 meV left. The size correction (after Kumagai and Oba) uses a static permittivity of 15.0 to 15.2 by axis.", "Only the nearest neighbours are listed, so longer bonds may be left out.", "The remaining notes are on the crystal's structure and ground state.", "Without spin–orbit coupling, a narrow gap in r²SCAN+rVV10 of a compound of Sb, Te, Hg or Tl can be too wide as well as too narrow.", "With spin–orbit coupling a gap in r²SCAN+rVV10 is usually too narrow, so it needn't be nearer the real one than the gap without."], "caution": "Some of these results are doubtful; see the notes after them.", "values": {"host_band_gap_eV": 1.07, "stable_charges": [2, 1, 0], "transition_levels": [{"charges": "+2/+1", "above_valence_band_eV": 0.36, "below_conduction_band_eV": 0.71}, {"charges": "+1/0", "above_valence_band_eV": 0.68, "below_conduction_band_eV": 0.39}], "formation_energy_with_fermi_level_at_valence_band_top_eV": {"+2": 0.93, "+1": 1.28, "0": 1.97, "-1": 3.37, "-2": 4.6}, "formation_energy_with_fermi_level_in_mid_gap_eV": 1.82, "growth_for_these_energies": {"favours_the_defect": "most", "chemical_potentials_from_elements_at_0_K_eV": {"Sb": 0.0, "Ga": -0.41}, "in_equilibrium_with": ["the phases into which the crystal would decompose, in its place", "elemental Sb", "solid GaAs from the Materials Project"]}, "opposite_growth": {"chemical_potentials_from_elements_at_0_K_eV": {"Sb": -0.41, "Ga": 0.0}, "in_equilibrium_with": ["the phases into which the crystal would decompose, in its place", "elemental Ga", "solid GaAs from the Materials Project"], "adds_to_formation_energy_eV": 0.83}, "unpaired_electrons": {"+2": 0, "+1": 1, "0": 0}, "capture_of_a_carrier": {"charge_before": 0, "captures": "hole", "zero_phonon_line_eV": 0.68, "relaxation_energy_eV": 0.22, "mean_phonon_energy_meV": 16, "huang_rhys_factor": 13.7, "classical_barrier_to_nonradiative_capture_eV": 0.25, "emission_peak_if_radiative_eV": 0.47, "emission_width_at_300_K_eV": 0.25}}, "structure": {"cell": {"a": 5.88, "c": 11.717}, "sites": [["Ga", "8d", 0.2749, 0.25, 0.125], ["Sb", "4a", 0, 0, 0], ["As", "4b", 0, 0, 0.5]], "relaxed_in": "r²SCAN+rVV10", "starting_structure": "a calculated one from the Alexandria database"}, "ground_state": {"method": "r²SCAN+rVV10", "program": "our DFT code", "energy_above_hull_meV_per_atom": 17, "magnetic_order": "none"}, "notes_on_the_results": {"notes": ["Aligned by the mean electrostatic potential, HSE06's valence-band top lies 0.14 eV below r²SCAN+rVV10's, and its conduction-band bottom 0.25 eV above r²SCAN+rVV10's, whose gap is 0.68 eV with the supercell's settings. These values leave out spin–orbit coupling, which narrows the ground state's gap by 0.15 eV. Unless it is said below, a deep level stays put while those edges move, so its depth changes by that edge's shift.", "No negative state was found to be stable in the gap (though the crossing (0/−1) lies only 0.33 eV inside the conduction band).", "At a charge of +2, it has 2 As at 2.63 Å and 2 Sb at 2.81 Å, where Ga had 2 As at 2.46 Å and 2 Sb at 2.63 Å. At a charge of +1, with one unpaired electron and 74% of the atoms' spin on two As and two Sb, it has 2 As at 2.71 Å and 2 Sb at 2.85 Å, where Ga had 2 As at 2.46 Å and 2 Sb at 2.63 Å. At a charge of 0, it has 2 As at 2.74 to 2.77 Å and 2 Sb at 2.90 Å, where Ga had 2 As at 2.46 Å and 2 Sb at 2.63 Å, and lies 0.4 Å off the site.", "At a charge of −2 it or the atoms near it can rearrange, but the best such structure that was found misses being stable by 0.50 eV where it comes nearest: it has 1 Ga at 2.69 Å, 2 As at 2.80 to 2.93 Å and 1 Sb at 2.90 Å, where Ga had 2 As at 2.46 Å and 2 Sb at 2.63 Å (of which 1 Sb is now 3.33 Å away), and lies 1.0 Å off the site, and one As atom has moved 1.1 Å away from the defect's site.", "These energies put the crystal 17 meV per atom above its competing phases of other formulas, which is within the functional's error, so it is taken as level with them, which narrows the chemical potentials' range or fixes them.", "At a charge of 0 the defect can capture a hole from the valence-band top, which frees 0.68 eV. The atoms then move, by 5.9 amu^½ Å in mass-weighted distance, and give 0.22 eV to phonons, so the emission peaks at 0.47 eV. By the forces that set off that motion, the phonons' mean energy is 16 meV, and so the Huang–Rhys factor is 14. That makes the band 0.14 eV wide at half its height in the cold, and 0.25 eV at 300 K. The two states' parabolas cross 0.25 eV up, which is the classical barrier to capture without light. Any error in HSE06's gap passes into these energies. Stiff modes rule the phonons' mean energy, so the Huang–Rhys factor is a lower bound. In our tests in GaN, this method's emission peaks were 0.15 to 0.9 eV too low.", "These further numbers aren't settled. At a charge of +1 the search for a trapped electron found one that is bound by 0.61 eV, but only 20% of it lies on its leading atom. The distortion that traps the electron costs 0.20 eV, so that its light would peak at 0.26 eV.", "With the Fermi level at the valence-band top, the formation energy is 6.37 eV at a charge of −3 and 8.42 eV at −4. By these runs those charges are never stable, and in a larger cell the defect may not keep them."]}, "run_times": {"this_property": ["Our DFT code, r²SCAN single point, 2 runs (8 atoms): 12 s (200 k-points) and 13 s (75 k-points) on 4 vCPUs.", "Our DFT code, r²SCAN single point with band energies, 3 runs (8 atoms): from 8 s (5×5×5 k-mesh, bands at 4 k-points) to 15 s (147 k-points, bands at 3 k-points) on 4 vCPUs (Intel Xeon), summing to 37 s.", "Our DFT code, HSE06 single point with band energies (8 atoms, 75 k-points, bands at 2 k-points): 61 s on 16 vCPUs (AMD EPYC).", "Our DFT code, r²SCAN DFPT Γ-point phonons, permittivity and Born charges with their ground state (8 atoms, 200 k-points, further k-points of its own for the field's response): 78 s on 16 vCPUs (AMD EPYC).", "pydefect, finite-size charge corrections, 34 runs: 1 to 4 s each on 4 vCPUs, summing to 79 s.", "Its runs, timed or not, include those on the perfect crystal, and any on an element, but not those behind its hull of competing phases."]}}